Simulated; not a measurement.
{"formula": "IrGeAs", "space_group": "P2_1/c", "property": "Bader charges", "method": {"name": "r²SCAN, with Bader's analysis of the density", "program": "our DFT code", "known_error": "In our tests on over 100 crystals, our DFT code's and VASP's mean charges of an element differed by 0.01 e in the median, and by about 0.3 e at most, in perchlorates, where our DFT code's match a calculation with all the electrons."}, "notes": ["A Bader charge is not an oxidation state: in a salt it's usually smaller, and in an alloy it also counts how the atoms share the space.", "Our own script averages the atoms' charges, and gives any maximum of the density on a bond between two like atoms of a non-metal or metalloid to those atoms.", "Electrons between the atoms, as in an electride, count as an atom's unless the density has a maximum there.", "The values leave out spin–orbit coupling."], "caution": "The crystal's structure or ground state is in some doubt; see the notes after the results.", "structure": {"cell": {"a": 5.891, "b": 6.265, "c": 6.275, "beta": 117.96}, "sites": [["Ir", "4e", 0.2455, 0.0024, 0.4988], ["Ge", "4e", 0.3347, 0.6404, 0.6702], ["As", "4e", 0.168, 0.1262, 0.837]], "relaxed_in": "r²SCAN", "starting_structure": "a calculated one from the Alexandria database"}, "values": {"mean_charges_e": {"Ir": -0.49, "Ge": 0.52, "As": -0.02}, "mean_basin_volumes_Å3": {"Ir": 18.6, "Ge": 14.9, "As": 17.6}}, "ground_state": {"method": "r²SCAN", "program": "our DFT code", "energy_above_hull_meV_per_atom": 6, "magnetic_order": "none"}, "notes_on_the_results": {"notes": ["The remaining notes are on the crystal's structure and ground state.", "The ground state's bands, in r²SCAN, touch or overlap only slightly, and that functional can close a real gap."]}, "run_times": {"this_property": ["Our DFT code, r²SCAN single point with Bader charges (12 atoms, 448 k-points): 22 s on 16 vCPUs (AMD EPYC)."]}}